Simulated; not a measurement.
{"formula": "CaWON2", "space_group": "P1", "property": "Bader charges", "method": {"name": "r²SCAN, with Bader's analysis of the density", "program": "our DFT code", "known_error": "In our tests on over 100 crystals, our DFT code's and VASP's mean charges of an element differed by 0.01 e in the median, and by about 0.3 e at most, in perchlorates, where our DFT code's match a calculation with all the electrons."}, "notes": ["Sites are numbered by element in the order of the structure's list, and are given only where an element's atoms differ by 0.05 e or more.", "A Bader charge is not an oxidation state: in a salt it's usually smaller, and in an alloy it also counts how the atoms share the space.", "Our own script averages the atoms' charges, and gives any maximum of the density on a bond between two like atoms of a non-metal or metalloid to those atoms.", "The values leave out spin–orbit coupling."], "structure": {"cell": {"a": 5.516, "b": 5.533, "c": 9.632, "alpha": 74.29, "beta": 73.61, "gamma": 60.7}, "sites": [["Ca", "1a", 0, 0, 0], ["Ca", "1a", 0.2383, 0.2488, 0.2526], ["Ca", "1a", 0.4919, 0.49, 0.4991], ["Ca", "1a", 0.7449, 0.7788, 0.7348], ["W", "1a", 0.0939, 0.1504, 0.6344], ["W", "1a", 0.3542, 0.3984, 0.8727], ["W", "1a", 0.6291, 0.6328, 0.1173], ["W", "1a", 0.8778, 0.8561, 0.3672], ["O", "1a", 0.0791, 0.9032, 0.5303], ["O", "1a", 0.5181, 0.0271, 0.5312], ["O", "1a", 0.5618, 0.3766, 0.0441], ["O", "1a", 0.7846, 0.2494, 0.3019], ["N", "1a", 0.0203, 0.4843, 0.0339], ["N", "1a", 0.2112, 0.3155, 0.7521], ["N", "1a", 0.232, 0.717, 0.255], ["N", "1a", 0.2987, 0.7505, 0.7863], ["N", "1a", 0.487, 0.9447, 0.992], ["N", "1a", 0.6839, 0.8099, 0.2595], ["N", "1a", 0.7647, 0.2073, 0.7671], ["N", "1a", 0.9605, 0.4802, 0.502]], "relaxed_in": "r²SCAN", "starting_structure": "a calculated one from the Open Quantum Materials Database"}, "values": {"mean_charges_e": {"Ca": 1.58, "W": 2.7, "O": -1.32, "N": -1.48}, "charges_of_unlike_sites_e": {"W1": 2.74, "W2": 2.64, "W3": 2.69, "W4": 2.72, "N1": -1.55, "N2": -1.46, "N3": -1.5, "N4": -1.46, "N5": -1.39, "N6": -1.47, "N7": -1.48, "N8": -1.52}, "mean_basin_volumes_Å3": {"Ca": 11.7, "W": 9.6, "O": 12.4, "N": 13.4}}, "ground_state": {"method": "r²SCAN", "program": "our DFT code", "energy_above_hull_meV_per_atom": 0, "magnetic_order": "none"}, "notes_on_the_results": {"notes": ["The remaining notes are on the crystal's structure and ground state.", "At its size, the gap in r²SCAN is typically 20 to 40% too narrow, by our tests, and can be under half the real one."]}, "run_times": {"this_property": ["Our DFT code, r²SCAN single point with Bader charges (20 atoms, 168 k-points): 26 s on 16 vCPUs (AMD EPYC)."]}}